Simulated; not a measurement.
{"step": "N2* → 2 N*", "covered_by": "N*, 9 in the cell, or 5.9 a nm²", "face": "NbSi₂(10-12)", "about": "Part of a network of reactions for the thermal atomic layer deposition of NbSi2 on itself. The slab was cut from the crystal at rev-vdW-DF2's lattice (a = 4.810, c = 6.607 Å), and is 7.6 Å thick, with its lowest 52% of atoms held and Si outermost. In rev-vdW-DF2 it had the lowest surface energy, by only 1 to 3%, of 24 endings of 6 low-index faces that aren't polar, each in its smallest cell, at chemical potentials midway between those of the film's equilibria with its two neighbouring solids. In rev-vdW-DF2's tests of this slab with Cl, CO and an adatom, a finer k-mesh than the energies' moved an energy of adsorption by up to 0.006 eV (0.5%), a wider cell (where the site was the same) by 0.01 eV (1.0%), and more held layers by 0.03 eV (2.5%), where the percentages are of those energies' mean size.", "method": "Plane-wave PAW DFT in our DFT code. rev-vdW-DF2 made the structures and vibrations, from starts that learned potentials proposed, and r²SCAN+rVV10, optB88-vdW and RPBE are single points on those structures. optB88-vdW is close kin to rev-vdW-DF2, so their agreement shows little. RPBE has no dispersion, so it binds large fragments too weakly, to the slab and to each other. A star marks what is adsorbed. Energies are electronic, with no zero-point energy unless they say so. PET-MAD ran with D3 dispersion. The slab is Nb27Si60, with its lowest 45 atoms held, in a cell of 1.53 nm² by 22.5 Å, with a dipole correction. Its k-mesh is 2×2 shifted for structures and 3×3 shifted for energies, which are extrapolated from a Gaussian smearing of 0.2 eV. Each energy had a search for lower electronic states. rev-vdW-DF2's also tested for a magnet, and the other methods have spin only where it found one. In a bond or a structure the slab's atoms are marked (s) and the layer's (l), and z is from the slab's highest atom under the layer alone. Atoms count as bonded within 1.22 times the sum of their covalent radii plus 0.1 Å, and hollows of different stacking aren't told apart. Wavenumbers are with the slab held still, so by the reduced mass the stretch of a bond to one of its atoms is too low, by up to about half where that atom is much the lighter. The layer is held still too, so the stretch of a heavy atom's bond to one of its light atoms can be several times too low. The layer's copies are spectators, and whatever the equation names is added to them. Every structure has that same count, which stay whole on the slab but are arranged anew, and its energy is taken against the layer alone, as its own search arranged it, which needn't be the lowest way. What is added can squeeze the spectators into the rest of a small cell, which can cost more than on a wide face at this coverage. Only a metal atom that is added, bare or in a complex, may bond to spectators, and not if one of its ligands is their like. Any other bond to one counts as another species, and so as another step. Whether such a layer would form, or last at a process's temperature, isn't tested here. Each reactant and product is at its lowest found, in a cell of its own with the whole layer.", "the_layer_alone_in_rev-vdW-DF2": {"copies_by_their_bonds": {"N to 2 Nb and 1 Si": 4, "N to 1 Nb and 2 Si": 3, "N to 1 Nb and 3 Si": 2}, "it_rebuilds_the_face": "It moves atoms of the slab by up to about 1.0 Å."}, "search": "The learned potential PET-MAD began 18 scans and 40 guesses with the bonds half made, tried tops in 112 further arrangements of the spectators, and refined the lowest. DFT tried 2 of its lowest paths, and a lower one may exist. Moves between sites, of the spectators too, are taken to be faster than the step.", "known_errors": ["Against 15 barriers of small molecules on Ru, Rh, Ir and NiAl, derived from measurements (three are those of functionals that match molecular beams, one of them RPBE), the mean absolute error was 0.41 eV (46% of the mean size) in rev-vdW-DF2, 0.50 (55%) in r²SCAN+rVV10, 0.35 (39%) in optB88-vdW and 0.16 (18%) in RPBE. On average rev-vdW-DF2 put the 7 from the gas 0.56 eV (77%) too low, the 5 splittings on the surface 0.29 eV (31%) too low and the 3 recombinations 0.28 eV (22%) too high. In rev-vdW-DF2, 29 differences between them of over 0.2 eV (0.87 on average) were 58% off, and 86% had the right sign. So rev-vdW-DF2 missed our pass mark (0.2 eV and 25%, with differences under 50% off and 85% right in sign). RPBE met it. Trends between faces are barely tested. No measured case had a halogen, a precursor or a large ligand, or was on Mo or a silicide.", "That check is of clean faces. Among spectators only two values were checked, water's binding among O on Ru and CO's barrier to burning among O on Rh (with 0.44 of a layer, against the measured 0.5), and the mean absolute error was 0.18 eV (20% of the mean size) in rev-vdW-DF2, 0.33 (37%) in r²SCAN+rVV10, 0.18 (21%) in optB88-vdW and 0.27 (30%) in RPBE. These are too few for a pass.", "A lower arrangement may exist. A fragment that is no step's reactant has seldom had such a start.", "Of 161 random states and tops on covered faces, a search twice as long from another seed found one lower by over 0.1 eV for 29 (18%), by 1.12 eV at most, and only a higher one for 25. It found one for 1 of the 2 that had none.", "In 14 random cases with no spin in the narrower cells, VASP's r²SCAN+rVV10 gave the saddles' heights over their two ends within 0.008 eV of this program's on average (1.0% of their mean size), and 0.04 eV at worst."], "outcome": "The top is a saddle that was converged on DFT's forces, with a negative curvature along its mode. DFT relaxations from its two sides gave the structures before and after it. Those could stop at 0.05 eV/Å, so either may be a shelf and no true minimum.", "top_above_the_reactants_eV": {"covered": {"rev-vdW-DF2": 0.79, "r²SCAN+rVV10": 0.88, "optB88-vdW": 0.71, "RPBE": 0.83, "range": "0.17 eV, 21% of their mean size (0.17 eV without RPBE)"}, "clean": {"rev-vdW-DF2": 0.6, "r²SCAN+rVV10": 0.68, "optB88-vdW": 0.56, "RPBE": 1.04}}, "top_above_the_free_molecule_eV": {"covered": {"rev-vdW-DF2": 0.57, "r²SCAN+rVV10": 0.52, "optB88-vdW": 0.53, "RPBE": 1.47, "range": "0.95 eV, 123% of their mean size (0.05 eV without RPBE)", "signs": "agree"}, "clean": {"rev-vdW-DF2": 0.15, "r²SCAN+rVV10": 0.23, "optB88-vdW": 0.12, "RPBE": 1.0}}, "top_above_the_products_eV": {"covered": {"rev-vdW-DF2": 1.95, "r²SCAN+rVV10": 2.08, "optB88-vdW": 2.03, "RPBE": 1.79, "range": "0.29 eV, 15% of their mean size (0.13 eV without RPBE)"}, "clean": {"rev-vdW-DF2": 2.64, "r²SCAN+rVV10": 2.76, "optB88-vdW": 2.73, "RPBE": 2.48}}, "reaction_energy_eV": {"covered": {"rev-vdW-DF2": -1.16, "r²SCAN+rVV10": -1.2, "optB88-vdW": -1.32, "RPBE": -0.96, "range": "0.36 eV, 31% of their mean size (0.16 eV without RPBE)", "signs": "agree"}, "clean": {"rev-vdW-DF2": -2.04, "r²SCAN+rVV10": -2.08, "optB88-vdW": -2.17, "RPBE": -1.44}}, "rise_of_the_top_from_the_clean_face_eV": {"rev-vdW-DF2": 0.42, "r²SCAN+rVV10": 0.29, "optB88-vdW": 0.41, "RPBE": 0.47, "range": "0.18 eV, 45% of their mean size (0.13 eV without RPBE)", "signs": "agree"}, "rates": {"about": "By transition-state theory, at kT/h over the highest in free energy of the top and the two sides, with no tunnelling, diffusion or count of equivalent paths. Where two fragments meet, a constant is per site, and is to be multiplied by both coverages. The adsorbate's atoms vibrate harmonically on a rigid slab, with imaginary modes and those under 50 cm⁻¹ raised to that, which understates the entropy of what is loosely bound. They leave out the layer's own vibrations and the entropy of its arrangements.", "°C": [200, 300, 400], "forward": {"rev-vdW-DF2_zero_point_change_to_the_top_eV": -0.05, "rev-vdW-DF2_prefactor_over_the_top_at_300_°C_per_s": "9.0e+12", "log10_rate_constant_per_s": {"rev-vdW-DF2": [5.0, 6.4, 7.4], "r²SCAN+rVV10": [4.0, 5.6, 6.7], "optB88-vdW": [5.8, 7.1, 8.0], "RPBE": [4.5, 6.1, 7.1], "range": [1.8, 1.5, 1.3], "range_without_RPBE": [1.8, 1.5, 1.3]}}, "backward": {"rev-vdW-DF2_zero_point_change_to_the_top_eV": -0.06, "rev-vdW-DF2_prefactor_over_the_top_at_300_°C_per_s": "1.2e+13", "log10_rate_constant_per_s": {"rev-vdW-DF2": [-7.2, -3.6, -1.0], "r²SCAN+rVV10": [-8.5, -4.7, -2.0], "optB88-vdW": [-8.0, -4.2, -1.6], "RPBE": [-5.4, -2.1, 0.2], "range": [3.1, 2.6, 2.2], "range_without_RPBE": [1.3, 1.1, 1.0]}}, "from_the_gas": {"about": "Of an ideal gas that is trapped at every collision, and then either leaves or takes this step, on 15 sites a nm². It assumes a free way to where the path begins, which may be a ready hole in the layer, so the real chance may be orders of magnitude lower.", "collisions_per_site_and_s_at_10_Pa": [15000.0, 14000.0, 13000.0], "log10_chance_per_collision_if_the_way_in_is_free": {"rev-vdW-DF2": [-9.9, -8.8, -8.0], "r²SCAN+rVV10": [-9.4, -8.3, -7.6], "optB88-vdW": [-9.5, -8.4, -7.7], "RPBE": [-19.5, -16.7, -14.8], "range": [10.1, 8.4, 7.2], "range_without_RPBE": [0.5, 0.5, 0.4]}}}, "in_rev-vdW-DF2": {"apart": {"N2*": "N to 1 Nb and 1 Si; N to 2 Nb and 1 Si", "N*": "N to 1 Nb and 2 Si"}, "along_the_path": {"before": {"eV_against_the_top_on_the_structures_mesh": -0.76, "parting_N1–N2_Å": 1.4, "bonded": "N to 1 Nb and 1 Si; N to 2 Nb and 1 Si"}, "top": {"eV_against_the_top_on_the_structures_mesh": 0.0, "parting_N1–N2_Å": 1.99, "bonded": "N to 1 Nb and 1 Si; N to 2 Nb and 1 Si"}, "after": {"eV_against_the_top_on_the_structures_mesh": -0.53, "parting_N1–N2_Å": 2.72, "bonded": "N to 1 Nb and 1 Si; N to 2 Nb and 1 Si"}}, "at_the_top": {"bonds_to_the_slab_Å": {"N1–Si(s)": [1.7], "N1–Nb(s)": [2.09], "N2–Si(s)": [1.71], "N2–Nb(s)": [2.08, 2.2]}, "bader_charge_e": -2.84, "bader_charges_e": {"N1": -1.37, "N2": -1.47}, "work_function_eV": {"the_layer_alone": 4.77, "with_it": 4.89}, "wavenumbers_cm-1": "350i 324 355 454 653 686", "to_the_nearest_spectators_Å": ["N2–N(l) 2.76", "N1–N(l) 2.93", "N1–N(l) 3.19"], "structure_Å": "N1 0.00 0.00 0.13; N2 -1.75 -0.69 -0.51; Nb(s) 0.08 -1.02 -1.69; Si(s) 0.01 1.60 -0.44; Nb(s) -2.95 0.03 -2.05; Si(s) -2.10 -2.35 -0.71; N(l) -4.45 -0.16 -0.30; N(l) 1.49 2.37 -0.74; N(l) -1.21 2.90 -0.40"}}, "notes": ["In RPBE the reactant lies above the free molecule at this structure, so barriers and rates from that state mean little there."], "doubts": ["Some of these results are doubtful; see the notes after them."], "notes_on_the_results": {"doubts": ["N2*, with the layer, moves an atom of the slab by about 1.21 Å, so it doesn't simply lie on the face as that was cut.", "N*, with the layer, moves an atom of the slab by about 1.06 Å, so it doesn't simply lie on the face as that was cut.", "N* on the clean face moves an atom of the slab by 0.78 Å, so it doesn't simply lie on the face as that was cut.", "The top, with the layer, moves an atom of the slab by about 1.22 Å, so it doesn't simply lie on the face as that was cut.", "The top is taken against the reactant's rearranged layer too."]}, "run_times": ["a search for a fragment's layers with the learned potential PET-MAD (111 atoms): 4,624 s on 16 vCPUs (AMD EPYC).", "anneals by molecular dynamics, and relaxations with a learned potential, and not DFT (96 atoms): 136 s on one shared H100.", "relaxations with a learned potential, and not DFT (96 atoms): 2 s on one shared H100.", "rev-vdW-DF2 relaxation of a slab in our DFT code, 5 runs (96 atoms): 63 to 128 s each on 16 vCPUs (AMD EPYC).", "rev-vdW-DF2 single point on a slab in our DFT code, with a search for lower electronic states, 5 runs (96 to 98 atoms): 25 to 461 s each on 16 vCPUs (AMD EPYC, Intel Xeon).", "a search for a fragment's poses with the learned potential PET-MAD (89 atoms): 163 s on 16 vCPUs (AMD EPYC).", "a search for a step's saddles with the learned potential PET-MAD, 2 runs (89 to 98 atoms): 612 to 1,654 s each on 16 vCPUs (Intel Xeon).", "a search for a fragment's poses among spectators with the learned potential PET-MAD (98 atoms): 864 s on 16 vCPUs (Intel Xeon).", "rev-vdW-DF2 search for a saddle and its ends in our DFT code, with the learned potential PET-MAD choosing the steps (98 atoms): 658 s on 16 vCPUs (AMD EPYC).", "r²SCAN+rVV10 single point on a slab in our DFT code, with a search for lower electronic states, 3 runs (96 to 98 atoms): 155 to 391 s each on 16 vCPUs (AMD EPYC, Intel Xeon).", "optB88-vdW single point on a slab in our DFT code, with a search for lower electronic states, 3 runs (96 to 98 atoms): 80 to 99 s each on 16 vCPUs (AMD EPYC, Intel Xeon).", "RPBE single point on a slab in our DFT code, with a search for lower electronic states, 3 runs (96 to 98 atoms): 56 to 90 s each on 16 vCPUs (AMD EPYC, Intel Xeon).", "rev-vdW-DF2 force constants of an adsorbate by finite differences in our DFT code (98 atoms): 172 s on 16 vCPUs (AMD EPYC)."]}